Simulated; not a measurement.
{"formula": "K2IrBr4Cl2", "space_group": "C2/m", "property": "magnetic ordering temperature, exchange couplings and magnons", "method": {"name": "r²SCAN+rVV10 fit to collinear orders' energies, with a classical Monte Carlo", "program": "The DFT code and UppASD 6.0.2", "known_error": "On insulators in our tests, it came within a quarter of the measured ordering temperature for 8 of 17, and was mostly too high."}, "notes": ["These values belong to the calculated collinear order, which may well not be the real one, and another order would have others.", "The couplings are from the energies of collinear orders, with the relaxed crystal held. 15 runs were made, in cells of up to 36 atoms. The k-meshes have 45 to 90 points.", "The Curie–Weiss temperature is much rougher than an ordering temperature, and can have the wrong sign where couplings compete.", "With the same couplings, quantum spins S would have mean-field and Curie–Weiss temperatures (S + 1)/S times as large as these classical ones.", "The values leave out spin–orbit coupling.", "The remaining notes are on the crystal's structure and ground state.", "The ground state's two gaps alone don't show whether spin–orbit coupling has inverted the bands.", "Without a U, the gap in r²SCAN+rVV10 of a compound with moments on an open d shell can be several times too narrow.", "The magnetic orders were compared without spin–orbit coupling, which is strong on Ir, and can change which is lowest.", "r²SCAN+rVV10 can choose the wrong magnetic order, or give one to a crystal that really has none."], "caution": "Some of these results are doubtful; see the notes after them.", "values": {"neel_temperature_K": null}, "structure": {"cell": {"a": 9.432, "b": 10.878, "c": 6.792, "beta": 134.12}, "sites": [["K", "4h", 0, 0.2341, 0.5], ["Ir", "2a", 0, 0, 0], ["Br", "4g", 0, 0.2304, 0], ["Br", "4i", 0.2996, 0, 0.4958], ["Cl", "4i", 0.194, 0, 0.9056]], "relaxed_in": "r²SCAN+rVV10", "starting_structure": "a calculated one, made by putting other elements into a structure from the Materials Project or the Crystallography Open Database and relaxing it with the learned potential PET-OMat"}, "ground_state": {"method": "r²SCAN+rVV10", "program": "dft", "energy_above_hull_meV_per_atom": 2, "magnetic_order": "antiferromagnetic", "kind_of_order_is_decided_in_this_method": false}, "notes_on_the_results": {"notes": ["The fit is too poor for any of the figures below to be given as a value. Such a misfit comes from couplings of more than two spins, from orbitals that are filled differently in different orders, or from longer couplings than could be fitted.", "They are fitted to E = −Σ J e·e over pairs of unit vectors, so a positive J favours parallel spins. There are 6 couplings, out to 7.3 Å, which take in those of longer bonds. Of the couplings, 4 are too small to tell from none, and taken as none. The fit misses the energies by 1.7 meV per spin, where those energies span 21 meV per spin. The spins are Ir 1.0 μB, by the orders' net moments. In this method it is a metal, whose couplings can reach much further than these cells show, so the fit is rougher than an insulator's.", "The chief couplings in meV, each with the first atom's number of such neighbours and how their spins lie: Ir–Ir −5.76 (2 at 6.78 Å, parallel), −3.46 (2 at 6.79 Å, opposed).", "All of one atom's couplings add up to: Ir −4.60 meV. In such a sum each counts as positive where it favours this order. In the model, parallel spins lie 6.9 meV per spin above this order, with the structure held.", "Cooled in UppASD, the model ends in a spiral or canted state, 12 meV per spin below this order. In that state the Ir–Ir pairs at 6.78 Å that are parallel in this order have a mean cosine of −1.00.", "In a classical Monte Carlo (UppASD) the cooled state orders at 30 K, against 71 K in mean field. That state isn't the collinear order that was calculated. In one direction its order has next to no stiffness, since its layers or chains are hardly coupled or since couplings cancel, and a lone layer or chain of such spins never quite orders. So the Monte Carlo's figure is only an estimate: the temperature at which the order spreads across the finite sample that was simulated, or across one of its layers. Whether and where the real crystal orders would depend on its anisotropy and on quantum fluctuations, which are left out. The Curie–Weiss temperature is −71 K.", "The remaining notes are on the crystal's structure and ground state.", "The magnetic order is undecided, since the lowest states are too close to rank with confidence.", "Against the structure on which the magnetic orders were first compared, the lowest one's relaxation strains the crystal by up to 6.2% and shifts atoms by up to 0.35 Å."]}, "run_times": {"this_property": ["r²SCAN+rVV10 single point, 15 runs (spin-polarised): from 26 s (18 atoms, 90 k-points) to 2.2 min (36 atoms, 48 k-points) on 16 vCPUs (Intel Xeon), summing to 17 min.", "UppASD, classical Heisenberg Monte Carlo temperature scan with the model's ground state (2 spins and 4 couplings per cell, supercells of some thousands of spins): 49 s on 16 vCPUs (Intel Xeon).", "Together these used 4.8 vCPU-hours."]}}